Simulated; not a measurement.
{"formula": "Pb2NiPuO8", "space_group": "Cmmm", "property": "altermagnetism and spin splitting", "method": {"name": "r²SCAN+U (U = 2.4 eV on Ni and 1 eV on Pu)", "program": "dft", "known_error": "Its classing of a given order agreed with a second analysis for all 137 antiferromagnets in our tests, so it is as sure as the calculated order and structure."}, "notes": ["These values belong to the calculated collinear order, which may well not be the real one, and another order would have others.", "The values leave out spin–orbit coupling.", "The remaining notes are on the crystal's structure and ground state.", "The moments on plutonium are the spins alone, without the orbital moment, which opposes the spin and is usually as large or larger. The real moments on plutonium, and their order, may be quite different, or they may vanish.", "In our tests on oxides, the gap in r²SCAN with a U missed measured ones by 0.5 eV on average, and was about as often too wide as too narrow.", "r²SCAN+U can choose the wrong magnetic order, or give one to a crystal that really has none."], "values": {"is_altermagnet": false, "largest_spin_moment_within_a_sphere_μB": 2.11}, "structure": {"cell": {"a": 7.084, "b": 7.116, "c": 6.416}, "sites": [["Pb", "4k", 0, 0, 0.242], ["Ni", "2b", 0.5, 0, 0], ["Pu", "2c", 0.5, 0, 0.5], ["O", "4g", 0.2049, 0, 0], ["O", "4h", 0.1926, 0, 0.5], ["O", "8n", 0, 0.3166, 0.261]], "relaxed_in": "r²SCAN+U (U = 2.4 eV on Ni and 1 eV on Pu)", "starting_structure": "a calculated one from the Alexandria database"}, "ground_state": {"method": "r²SCAN+U", "program": "dft", "energy_above_hull_meV_per_atom": 111, "magnetic_order": "antiferromagnetic"}, "notes_on_the_results": {"notes": ["In the calculated order, spins are opposed in all of the Ni–Pu pairs at 3.21 Å. The real crystal's pattern can be another.", "It isn't an altermagnet, since a translation takes one spin's atoms to the other's, which makes the two spins' bands the same at every k-point. None of the orders that were searched is one.", "The remaining notes are on the crystal's structure and ground state.", "The crystal's relaxation began in space group C2/m with 12 atoms in the primitive cell, and ended within 0.03 Å of the higher symmetry of space group Cmmm."]}}